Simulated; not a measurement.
{"formula": "Ba2MgAsP", "space_group": "Cmc2_1", "property": "band gap", "method": {"name": "HSE06, without phonons or spin–orbit coupling, but for the values that name the coupling", "program": "dft", "known_error": "In our tests on 150 semiconductors to which it gave 1 to 4 eV, HSE06 missed the measured gap by 0.3 eV on average, and was up to about 1 eV too narrow in ionic ones."}, "notes": ["Coordinates of k are in the reciprocal axes of the conventional cell."], "values": {"band_gap_eV": 1.59, "gap_type": "indirect", "valence_top_at": "Γ", "conduction_bottom_at": "zone-boundary point k = (0, 1, 0)", "least_direct_gap_eV": 1.83, "least_direct_gap_at": "Γ", "band_gap_with_spin_orbit_eV": 1.57}, "structure": {"cell": {"a": 4.539, "b": 17.186, "c": 7.99}, "sites": [["Ba", "4a", 0, 0.0417, 0], ["Ba", "4a", 0, 0.2008, 0.3191], ["Mg", "4a", 0, 0.4087, 0.1383], ["As", "4a", 0, 0.1686, 0.7116], ["P", "4a", 0, 0.4466, 0.8044]], "relaxed_in": "r²SCAN+rVV10", "starting_structure": "a calculated one, made by putting other elements into a structure from the Materials Project or the Crystallography Open Database and relaxing it with the learned potential PET-OMat"}, "ground_state": {"method": "r²SCAN+rVV10", "program": "dft", "energy_above_hull_meV_per_atom": 9, "band_gap_eV": 1.25, "magnetic_order": "none"}, "notes_on_the_results": {"notes": ["The gap with spin–orbit coupling is HSE06's, less the 0.02 eV that the coupling takes from the gap in r²SCAN on this structure."]}, "run_times": {"this_property": ["HSE06 single point with band energies (10 atoms, 48 k-points, bands at 2 k-points): 22 s on 16 vCPUs (AMD EPYC).", "r²SCAN single point, 2 runs (10 atoms): 9 s (45 k-points) and 19 s (144 k-points) on 4 vCPUs (AMD EPYC).", "r²SCAN single point with band energies, 2 runs (10 atoms, 45 k-points): 15 s (bands at 18 k-points) and 23 s (bands at 62 k-points) on 4 vCPUs (AMD EPYC).", "r²SCAN+SOC single point with band energies (10 atoms, 45 k-points, with a search for the band edges over many further k-points): 45 s on 16 vCPUs (AMD EPYC).", "Together these used 22 vCPU-minutes.", "Of these, the runs added for a study of the band edges with spin–orbit coupling (methods run: r²SCAN, r²SCAN+SOC) used 16 vCPU-minutes.", "A calculation may also rest on runs that weren't added for it."]}}